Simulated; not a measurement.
{"formula": "AgIrAsO6", "space_group": "P-31c", "property": "magnetic moments under pressure", "method": {"name": "r²SCAN, from cells of slightly less and more volume with the shape and atoms relaxed, at 0 K", "program": "dft", "known_error": "In our tests of r²SCAN on three strongly magnetic metals, the net moment's fall with pressure was within 12% of the measured one in two of them, but three times too small in YFe₂, and in 29 crystals whose d ln m/d ln V was 1 or more, another meta-GGA found no magnetic order in half, and typically differed by a factor of two in the rest."}, "notes": ["The values leave out spin–orbit coupling.", "The remaining notes are on the crystal's structure and ground state.", "Without a U, r²SCAN can turn an insulating oxide or halide with moments into a metal.", "The magnetic orders were compared without spin–orbit coupling, which is strong on Ir, and can change which is lowest.", "r²SCAN can give a metal moments that are too large, or that the real one lacks, and can choose the wrong order."], "caution": "The crystal's structure or ground state is in some doubt; see the notes after the results.", "structure": {"cell": {"a": 5.037, "c": 9.64}, "sites": [["Ag", "2b", 0, 0, 0], ["Ir", "2c", "1/3", "2/3", 0.25], ["As", "2d", "2/3", "1/3", 0.25], ["O", "12i", 0.0126, 0.3812, 0.6422]], "relaxed_in": "r²SCAN", "starting_structure": "a calculated one from the Alexandria database"}, "values": {"log_moment_slope_with_log_volume": 3.35, "hydrostatic_bulk_modulus_GPa": 72.0}, "ground_state": {"method": "r²SCAN", "program": "dft", "energy_above_hull_meV_per_atom": 47, "magnetic_order": "antiferromagnetic"}, "notes_on_the_results": {"notes": ["With 2% less and more volume (steps of 0.02 in ln V), and the shape and atoms relaxed, in the same magnetic order, the pressure changes by +1.56 and −1.32 GPa, which is a bulk modulus of 72.0 GPa. Each 1% of volume changes a by 0.07% and c by 0.87%.", "The integral of the spin density's size, which is 0.21 μB per atom, changes by −6.92% when squeezed and by +6.49% when stretched, so d ln m/d ln V is 3.35.", "The remaining notes are on the crystal's structure and ground state.", "In its magnetic order, a distortion strains the crystal by up to 1.1% and shifts atoms by up to 0.03 Å, which is averaged out in the structure that is given."]}, "run_times": {"this_property": ["r²SCAN relaxation in a fixed cell, 7 runs (36 atoms, 224 k-points, spin-polarised): from 96 s (5 steps) to 3.1 min (6 steps) on 16 vCPUs, summing to 16 min."]}}